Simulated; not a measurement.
{"formula": "Ba(O2)2", "space_group": "C2", "property": "band gap and magnetic moments under pressure", "method": {"name": "r²SCAN, from cells of slightly less and more volume with the shape and atoms relaxed, at 0 K", "program": "dft", "known_error": "In our tests of r²SCAN on nine mostly stiff crystals without moments, the gap's dE/d ln V was on average 1.0 eV from the measured one and its dE/dP 7 meV per GPa, though a soft crystal's error per GPa can be many times that, and those tests say nothing of a magnet's slopes."}, "notes": ["The remaining notes are on the crystal's structure and ground state.", "Where the moments lie on non-metals, the gap in r²SCAN can be far narrower than a hybrid functional's.", "r²SCAN can choose the wrong magnetic order, or give one to a crystal that really has none."], "caution": "Some of these results are doubtful; see the notes after them.", "structure": {"cell": {"a": 8.294, "b": 4.441, "c": 4.421, "beta": 108.78}, "sites": [["Ba", "2a", 0, 0, 0], ["O", "4c", 0.1447, 0.4906, 0.7877], ["O", "4c", 0.1879, 0.2605, 0.6395]], "relaxed_in": "r²SCAN", "starting_structure": "a calculated one from the Alexandria database"}, "values": {"gap_slope_with_pressure_meV_per_GPa": -26.7, "gap_slope_with_log_volume_eV": 0.96, "least_direct_gap_slope_with_log_volume_eV": 1.33, "log_moment_slope_with_log_volume": 0.2, "hydrostatic_bulk_modulus_GPa": 35.9}, "ground_state": {"method": "r²SCAN", "program": "dft", "energy_above_hull_meV_per_atom": 86, "band_gap_eV": 0.65, "magnetic_order": "antiferromagnetic"}, "notes_on_the_results": {"notes": ["With 2% less and more volume (steps of 0.02 in ln V), and the shape and atoms relaxed, in the same magnetic order, the pressure changes by +0.78 and −0.66 GPa, which is a bulk modulus of 35.9 GPa. Each 1% of volume changes a by 0.03%, b by 0.42% and c by 0.52%, and the angles too.", "The r²SCAN gap changes by −17 meV when squeezed and by +22 meV when stretched, so dE/d ln V is 0.96 eV and dE/dP is −26.7 meV per GPa.", "The least direct gap changes by −24 meV when squeezed and by +29 meV when stretched, so its dE/d ln V is 1.33 eV and its dE/dP is −37.0 meV per GPa.", "The integral of the spin density's size, which is 0.41 μB per atom, changes by −0.42% when squeezed and by +0.36% when stretched, so d ln m/d ln V is 0.20.", "A slope of under 1 eV in the volume is within the method's error, so even its sign is unsure."]}, "run_times": {"this_property": ["r²SCAN relaxation in a fixed cell, 9 runs (10 atoms, 288 k-points, spin-polarised): from 9 s (2 steps) to 25 s (5 steps) on 16 vCPUs (AMD EPYC), summing to 2.5 min.", "r²SCAN single point with band energies, 3 runs (10 atoms, 288 k-points, bands at 54 k-points, spin-polarised): 13 to 15 s each on 16 vCPUs (AMD EPYC), summing to 42 s.", "Together these used 52 vCPU-minutes."]}}